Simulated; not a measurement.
{"formula": "BiZnF5", "space_group": "P2_1/c", "property": "relaxed structure and formation energy", "method": {"name": "r²SCAN", "program": "dft", "known_error": "On oxides and halides in our tests, it missed measured formation enthalpies by 0.07 eV per atom and volumes by 1% on average. Its competing phases and elements may have used any of our builds. Put on one zero, their energies agreed within 0.13 meV per atom in nine of ten, but about one magnetic run in fifty ended in another state."}, "notes": ["The values with spin–orbit coupling rest on a further run, with no atom moved. All the others leave it out. In our tests on four compounds of Pb, formation energies lay 0.12 eV per atom below measured enthalpies on average without the coupling, and 0.03 below with it.", "The hull is built from a list of measured and predicted phases of these elements, in the same method. Most of those were relaxed by a learned potential and then loosely by DFT, which in a few left the potential's cell as it was.", "Without spin–orbit coupling, which lowers free atoms of Tl, Pb, Bi and Po, the cohesive energy is too high.", "A label such as F1 counts that element's sites, in the structure's order.", "The formation energy is relative to rhombohedral Bi, hcp Zn and F₂ molecules.", "Without spin–orbit coupling, the gap in r²SCAN of a compound of Pb, Bi or Po can be far wider than the real one, as it is in PbTe and Bi₂Te₃.", "With spin–orbit coupling a gap in r²SCAN is usually too narrow, so it needn't be nearer the real one than the gap without."], "values": {"formation_energy_eV_per_atom": -2.54, "energy_above_hull_meV_per_atom": 63, "cohesive_energy_eV_per_atom": 3.7, "band_gap_eV": 4.76, "gap_is_direct": false, "least_direct_gap_eV": 4.92, "density_g_per_cm3": 6.17, "volume_Å3_per_atom": 14.2, "magnetic_order": "none", "formation_energy_with_spin_orbit_eV_per_atom": -2.458, "band_gap_with_spin_orbit_eV": 4.34, "least_direct_gap_with_spin_orbit_eV": 4.5, "dimensions_of_bonding": 3, "is_polar": false, "nearest_neighbours_Å": {"Zn–F": 1.95, "Bi–F": 2.16}, "neighbours": {"Bi": "7 F (5 at 2.16 to 2.30 and 2 at 2.66 to 2.73 Å) [1 more F at 3.15 Å]", "Zn": "6 F at 1.95 to 2.10 Å [ZnF₆ octahedron, angles 75 to 110°]", "F1 and F2": "1 Zn at 2.02 to 2.09 Å and 2 Bi (1 at 2.21 to 2.29 and 1 at 2.66 to 2.73 Å)", "F3 and F5": "1 Zn at 1.95 to 1.96 Å and 1 Bi at 2.16 to 2.30 Å (Zn–F–Bi 130 to 152°)", "F4": "2 Zn at 2.07 and 2.10 Å and 1 Bi at 2.20 Å"}, "shortest_distances_of_other_pairs_Å": {"Zn–Zn": 3.26, "Bi–Zn": 3.45}, "lowest_mixture_of_other_formulas": [{"formula": "BiF3", "space_group": "Pnma", "share_of_atoms": 0.571, "formation_energy_eV_per_atom": -2.612, "structure_is_from": "the Materials Project"}, {"formula": "ZnF2", "space_group": "P4_2/mnm", "share_of_atoms": 0.429, "formation_energy_eV_per_atom": -2.591, "structure_is_from": "the Materials Project"}], "energy_above_that_mixture_meV_per_atom": 63}, "structure": {"cell": {"a": 4.919, "b": 9.944, "c": 8.16, "beta": 94.99}, "sites": [["Bi", "4e", 0.0475, 0.2428, 0.4013], ["Zn", "4e", 0.4491, 0.5096, 0.3001], ["F", "4e", 0.1291, 0.6321, 0.33], ["F", "4e", 0.2317, 0.1543, 0.6974], ["F", "4e", 0.228, 0.6039, 0.7029], ["F", "4e", 0.3401, 0.1038, 1.0011], ["F", "4e", 0.4475, 0.1287, 0.3755]], "relaxed_in": "r²SCAN", "before_relaxation": {"source": "a calculated one from the Alexandria database", "space_group": "P2_1/c", "cell": {"a": 5.089, "b": 10.269, "c": 8.287, "beta": 96.4}, "sites": [["Bi", "4e", 0.0559, 0.245, 0.3982], ["Zn", "4e", 0.4542, 0.5075, 0.2976], ["F", "4e", 0.1319, 0.6233, 0.3125], ["F", "4e", 0.2146, 0.1541, 0.6921], ["F", "4e", 0.2469, 0.6146, 0.7043], ["F", "4e", 0.3388, 0.0997, 0.9996], ["F", "4e", 0.4256, 0.1248, 0.3729]]}}, "notes_on_the_results": {"notes": ["DFT reaches this structure both by itself and after a learned potential has taken the relaxation's first steps. No distortion of lower symmetry was looked for, except any that an order of spins or orbitals brings, so the crystal may be unstable against one.", "Through its 7 F, Bi shares edges with 2 Bi and 1 Zn, and corners with 6 Zn. Through its 6 F, Zn shares edges with 1 Bi and 1 Zn, and corners with 6 Bi.", "Another structure of this formula, one from the Materials Project in space group C2/c, lies 2 meV per atom below the crystal, which counts as a tie, and its volume is about 9% larger.", "No moments survive from a start with parallel spins.", "The band gap is indirect, from the zone-boundary point k = (0.5, 0, 0) to Γ. The least direct gap lies at Γ. Here k is in the reciprocal axes of the conventional cell."]}, "run_times": {"relaxation_and_ground_state": ["The learned potential PET-MAD, first guess at the structure, which DFT may not use (28 atoms): 18 s on 4 vCPUs (Intel Xeon).", "r²SCAN single point, 3 runs (28 atoms): from 6 s (24 k-points, spin-polarised) to 21 s (108 k-points) on 16 vCPUs, summing to 45 s.", "r²SCAN single point (28 atoms, 20 k-points): 16 s on 4 vCPUs (Intel Xeon).", "r²SCAN relaxation, 2 runs (28 atoms, 7 steps): 17 s (36 k-points) and 18 s (20 k-points) on 16 vCPUs (Intel Xeon).", "r²SCAN single point with band energies, 2 runs (28 atoms, 36 k-points): 5 s (bands at 10 k-points) and 10 s (bands at 74 k-points) on 16 vCPUs (AMD EPYC).", "r²SCAN+SOC single point with band energies, 2 runs (28 atoms, 20 k-points): 40 s (with a search for the band edges over many further k-points) and 42 s (bands at 14 k-points) on 16 vCPUs (Intel Xeon).", "Together these used 49 vCPU-minutes."]}}